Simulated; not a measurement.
{"conductor": "WC (WC type)", "space_group": "P-6m2 (187)", "shape": "a free-standing (0001) film with both faces ending in W", "atoms_in_the_bare_cut's_repeat": "W7C6", "nominal_thickness_nm_at_r²SCAN's_lattice": 1.85, "series": ["The (0001) films of WC (WC type) with both faces ending in W", "Conductors' bare films of about 1.8 nm in thickness"], "about": "The ballistic conductance counts the channels that are open along the current, with the atoms at rest. It's the most that this perfect periodic structure could pass, with ideal contacts, and isn't a resistivity: a real line conducts far less once it's longer than a mean free path, and roughness can scatter its surface's states most.", "method": "Plane-wave PAW DFT in VASP, in r²SCAN, PBEsol, RPBE and PBEsol+SOC, at 450 eV, with the datasets C and W_sv, about 15 Å of vacuum and no dipole correction. The structure is r²SCAN's, and in PBEsol and RPBE it's scaled evenly to that method's own bulk volume, without being relaxed again. PBEsol+SOC adds spin–orbit coupling to PBEsol's converged potential, without further self-consistency. The self-consistent run, which gives the work function, has a Gaussian smearing of 0.06 eV, and k-points that span 60 Å or more. In its fixed potential we took the bands and their slopes at 442 k-points in r²SCAN, on a mesh that is 2 times as fine near the Fermi level. Our own script then continued each level linearly across its cell of that mesh, found the chemical potential at 300 K, and averaged the number of open channels over the electrons' energies. The bulk's values are calculated likewise, along the same direction. The nominal thickness is that of a layer that holds the conductor's atoms at the bulk's mean volume for an atom. The excess energy is at 0 K, over as much of the bulk crystal as its atoms make, with the rest as W metal. That is a lower bound, as the conductor may form a richer compound before it can stand beside that element. 1 fΩ m² is 10⁻¹⁵ Ω m², and one quantum is 77.5 µS.", "structure_found_by": "It's a flat cut through the crystal. It keeps r²SCAN's bulk lattice along its plane, in the shortest repeat. PBEsol relaxed all its atoms, both as cut and from a shaken start with no symmetry. The shaken one ended no lower, to within 6 meV, so r²SCAN then relaxed the other. Longer repeats and other packings weren't searched, so it needn't be the lowest form, and a real film might reconstruct or break up. r²SCAN's relaxation has 0.1 eV of smearing, and k-points that span 40 Å or more. With those it also tried a start with parallel moments and one with mixed signs. No moment of 0.1 μB stayed that lowers the cell by 3 meV, so the final runs start with no spin.", "tests": "Our sums gave free electrons' exact conductance within 1% in one, two and three dimensions, but they can miscount at a node or a small gap, usually upwards, unless the mesh there is very fine. Several metals' bulk conductances are within about 1% of those that a second code, our DFT code, gave by another method, and CoSi's and CuAl2's within 3%. A finer mesh moved most tested bulks' by at most about 1%. In seven films, of Cu, Ru, Mo, NiAl, MoP, CoSi and NbAs, a cutoff of 600 eV, 5 Å more vacuum, denser k-points or a finer mesh for the bands moved r²SCAN's conductance by at most 1.1%, its excess energy by 0.4% and its work function by 0.03 eV (0.7%). ", "lab_check": "The conductance hasn't been checked against measurements. The work functions missed our check, on 24 clean faces of ten elements, in films of 1.5 nm or more, against Derry, Kern and Worth's recommended values (as arXiv:1902.07811 quotes them). On average r²SCAN's were 0.28 eV (5.9%) off, PBEsol's 0.20 eV (4.2%) and RPBE's 0.41 eV (8.7%), mostly too low, where our mark was 5%. Their changes between faces were 38 to 43% off, against a mark of 35%, though about 89% had the right sign.", "results": {"r²SCAN": {"ballistic_conductance_along": {"[11-20]": {"in_quanta_of_2e2_over_h_per_nm_of_width": 7.85, "per_area_of_the_cross_section_per_fOhm_m2": 0.329, "the_bulk's_per_fOhm_m2": 0.264, "over_the_bulk's": 1.25, "quanta_with_the_chemical_potential_shifted_by_eV": {"-0.2": 9.43, "-0.1": 8.42, "+0.1": 7.26, "+0.2": 6.58}, "conductivity_over_the_bulk's_if_all_states_had_one_lifetime": 1.25}, "[1-100]": {"in_quanta_of_2e2_over_h_per_nm_of_width": 7.82, "per_area_of_the_cross_section_per_fOhm_m2": 0.328, "the_bulk's_per_fOhm_m2": 0.264, "over_the_bulk's": 1.24, "quanta_with_the_chemical_potential_shifted_by_eV": {"-0.2": 9.38, "-0.1": 8.39, "+0.1": 7.25, "+0.2": 6.58}, "conductivity_over_the_bulk's_if_all_states_had_one_lifetime": 1.25}}, "density_of_states_at_the_chemical_potential_per_eV_and_atom_of_the_conductor": 0.153, "the_bulk's_density_of_states": 0.135, "work_function_eV": 5.13, "excess_energy_eV_per_atom": 0.25, "excess_energy_per_nominal_surface_J_m2": 3.54}, "PBEsol": {"lengths_scaled_by": 0.9952, "ballistic_conductance_along": {"[11-20]": {"in_quanta_of_2e2_over_h_per_nm_of_width": 8.86, "per_area_of_the_cross_section_per_fOhm_m2": 0.373, "the_bulk's_per_fOhm_m2": 0.303, "over_the_bulk's": 1.23, "quanta_with_the_chemical_potential_shifted_by_eV": {"-0.2": 10.6, "-0.1": 9.99, "+0.1": 7.91, "+0.2": 7.55}, "conductivity_over_the_bulk's_if_all_states_had_one_lifetime": 1.25}, "[1-100]": {"in_quanta_of_2e2_over_h_per_nm_of_width": 8.83, "per_area_of_the_cross_section_per_fOhm_m2": 0.372, "the_bulk's_per_fOhm_m2": 0.303, "over_the_bulk's": 1.23, "quanta_with_the_chemical_potential_shifted_by_eV": {"-0.2": 10.5, "-0.1": 9.95, "+0.1": 7.92, "+0.2": 7.6}, "conductivity_over_the_bulk's_if_all_states_had_one_lifetime": 1.25}}, "density_of_states_at_the_chemical_potential_per_eV_and_atom_of_the_conductor": 0.169, "the_bulk's_density_of_states": 0.15, "work_function_eV": 5.03, "excess_energy_eV_per_atom": 0.254, "excess_energy_per_nominal_surface_J_m2": 3.63}, "RPBE": {"lengths_scaled_by": 1.0065, "ballistic_conductance_along": {"[11-20]": {"in_quanta_of_2e2_over_h_per_nm_of_width": 8.14, "per_area_of_the_cross_section_per_fOhm_m2": 0.339, "the_bulk's_per_fOhm_m2": 0.275, "over_the_bulk's": 1.23, "quanta_with_the_chemical_potential_shifted_by_eV": {"-0.2": 9.98, "-0.1": 9.11, "+0.1": 7.45, "+0.2": 6.82}, "conductivity_over_the_bulk's_if_all_states_had_one_lifetime": 1.26}, "[1-100]": {"in_quanta_of_2e2_over_h_per_nm_of_width": 8.12, "per_area_of_the_cross_section_per_fOhm_m2": 0.338, "the_bulk's_per_fOhm_m2": 0.275, "over_the_bulk's": 1.23, "quanta_with_the_chemical_potential_shifted_by_eV": {"-0.2": 9.92, "-0.1": 9.07, "+0.1": 7.45, "+0.2": 6.84}, "conductivity_over_the_bulk's_if_all_states_had_one_lifetime": 1.26}}, "density_of_states_at_the_chemical_potential_per_eV_and_atom_of_the_conductor": 0.165, "the_bulk's_density_of_states": 0.151, "work_function_eV": 4.86, "excess_energy_eV_per_atom": 0.224, "excess_energy_per_nominal_surface_J_m2": 3.12}, "PBEsol+SOC": {"lengths_scaled_by": 0.9952, "ballistic_conductance_along": {"[11-20]": {"in_quanta_of_2e2_over_h_per_nm_of_width": 8.88, "per_area_of_the_cross_section_per_fOhm_m2": 0.374, "the_bulk's_per_fOhm_m2": 0.298, "over_the_bulk's": 1.25, "quanta_with_the_chemical_potential_shifted_by_eV": {"-0.2": 10.1, "-0.1": 9.71, "+0.1": 7.89, "+0.2": 8.12}, "conductivity_over_the_bulk's_if_all_states_had_one_lifetime": 1.25}, "[1-100]": {"in_quanta_of_2e2_over_h_per_nm_of_width": 8.86, "per_area_of_the_cross_section_per_fOhm_m2": 0.374, "the_bulk's_per_fOhm_m2": 0.298, "over_the_bulk's": 1.26, "quanta_with_the_chemical_potential_shifted_by_eV": {"-0.2": 10.0, "-0.1": 9.69, "+0.1": 7.92, "+0.2": 8.2}, "conductivity_over_the_bulk's_if_all_states_had_one_lifetime": 1.25}}, "density_of_states_at_the_chemical_potential_per_eV_and_atom_of_the_conductor": 0.187, "the_bulk's_density_of_states": 0.156}}, "agreement_on_the_conductance_per_area": {"[11-20]": {"range_across_methods_as_percent_of_their_mean": 13, "it_is": "above the bulk's in every method"}, "[1-100]": {"range_across_methods_as_percent_of_their_mean": 13, "it_is": "above the bulk's in every method"}}, "inside_the_film": {"about": "In r²SCAN. The shares of the conductance along [11-20] weigh each state by its projections on the atoms' spheres, which favour d orbitals.", "layers": 13, "spacings_of_the_top_layers_in_the_bulk_and_here_A": [[1.42, 1.356], [1.42, 1.446], [1.42, 1.41]], "percent_of_the_conductance_by_layer_from_the_top": [["W", 24.2], ["C", 2.8], ["W", 9.4], ["C", 1.1], ["W", 7.8], ["C", 0.8], ["W", 7.6], ["C", 0.8], ["W", 7.8], ["C", 1.1], ["W", 9.4], ["C", 2.8], ["W", 24.2]]}, "structure_in_r²SCAN": {"repeat_A": [[2.9164, 0.0, 0.0], [1.4582, 2.5256, 0.0]], "currents'_directions": {"[11-20]": [1.0, 0.0, 0.0], "[1-100]": [0.0, -1.0, 0.0]}, "atoms_A": [["W", 0.0, 0.0, 7.519], ["C", 1.458, 0.842, 8.875], ["W", 0.0, 0.0, 10.32], ["C", 1.458, 0.842, 11.731], ["W", 0.0, 0.0, 13.163], ["C", 1.458, 0.842, 14.577], ["W", 0.0, 0.0, 16.0], ["C", 1.458, 0.842, 17.423], ["W", 0.0, 0.0, 18.837], ["C", 1.458, 0.842, 20.269], ["W", 0.0, 0.0, 21.68], ["C", 1.458, 0.842, 23.125], ["W", 0.0, 0.0, 24.481]]}, "run_times": ["r²SCAN relaxation of a bulk crystal, in VASP, 4 runs (1 to 2 atoms): 13 to 41 s each on 16 vCPUs (AMD EPYC, Intel Xeon).", "r²SCAN bands of a bulk crystal, in VASP (2 atoms): 1,062 s on 16 vCPUs (AMD EPYC).", "PBEsol relaxation of a bulk crystal, in VASP, 4 runs (1 to 2 atoms): 5 to 50 s each on 16 vCPUs (AMD EPYC, Intel Xeon).", "PBEsol bands of a bulk crystal, in VASP (2 atoms): 257 s on 16 vCPUs (AMD EPYC).", "RPBE relaxation of a bulk crystal, in VASP, 4 runs (1 to 2 atoms): 10 to 38 s each on 16 vCPUs (AMD EPYC, Intel Xeon).", "RPBE bands of a bulk crystal, in VASP (2 atoms): 310 s on 16 vCPUs (AMD EPYC).", "PBEsol bands with spin–orbit coupling of a bulk crystal, in VASP (2 atoms): 1,563 s on 16 vCPUs (AMD EPYC).", "PBEsol relaxation of a film, in VASP, 2 runs (13 atoms): 287 to 533 s each on 16 vCPUs (AMD EPYC).", "r²SCAN relaxation of a film, in VASP (13 atoms): 413 s on 16 vCPUs (AMD EPYC).", "r²SCAN single point of a film, in VASP, 2 runs (13 atoms): 358 to 584 s each on 16 vCPUs (AMD EPYC, Intel Xeon).", "r²SCAN bands of a film, in VASP (13 atoms): 1,810 s on 16 vCPUs (AMD EPYC).", "r²SCAN single point of a bulk crystal, in VASP, 2 runs (1 to 2 atoms): 15 to 33 s each on 16 vCPUs (AMD EPYC, Intel Xeon).", "PBEsol bands of a film, in VASP (13 atoms): 839 s on 16 vCPUs (AMD EPYC).", "PBEsol single point of a bulk crystal, in VASP, 2 runs (1 to 2 atoms): 16 to 19 s each on 16 vCPUs (AMD EPYC, Intel Xeon).", "RPBE bands of a film, in VASP (13 atoms): 888 s on 16 vCPUs (AMD EPYC).", "RPBE single point of a bulk crystal, in VASP, 2 runs (1 to 2 atoms): 11 to 18 s each on 16 vCPUs (AMD EPYC, Intel Xeon).", "PBEsol bands with spin–orbit coupling of a film, in VASP (13 atoms): 4,805 s on 16 vCPUs (AMD EPYC)."]}